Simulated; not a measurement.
{"formula": "TlCuSe2", "space_group": "I-42d", "property": "relaxed structure and ground state", "method": {"name": "r²SCAN", "program": "VASP 6.6.1", "in_general": "The crystal is relaxed with density functional theory in VASP, a plane-wave PAW code, using r²SCAN, a meta-GGA functional, with spin. DFT starts from a learned potential's guess (PET-MAD or PET-OMat) where that lies near the starting structure, and from the starting structure too where the guess goes far. A few collinear magnetic orders are tried wherever a moment survives, and the relaxation keeps the starting symmetry unless such an order lowers it. All this is at 0 K, for perfectly ordered crystals, without zero-point energy, spin–orbit coupling, a Hubbard U or long-range dispersion forces. VASP gives the energies, forces and stresses, and our own optimiser moves the atoms and the cell, with the stress corrected for the finite cutoff."}, "structure": {"cell": {"a": 5.89, "c": 11.838}, "sites": [["Tl", "4a", 0, 0, 0], ["Cu", "4b", 0, 0, 0.5], ["Se", "8d", 0.2965, 0.25, 0.125]], "relaxed_in": "r²SCAN", "starting_structure": "a measured one from the Crystallography Open Database", "before_relaxation": {"space_group": "I-42d", "cell": {"a": 5.844, "c": 11.623}, "sites": [["Tl", "4a", 0, 0, 0], ["Cu", "4b", 0, 0, 0.5], ["Se", "8d", 0.27, 0.25, 0.125]]}}, "values": {"volume_Å3_per_atom": 25.67, "density_g_per_cm3": 6.89, "formation_energy_eV_per_atom": -0.304, "cohesive_energy_eV_per_atom": 3.06, "band_gap_eV": 0.0, "magnetic_order": "none"}, "measured": ["Measured at an unlisted temperature: a = 5.844 Å and c = 11.623 Å (Hahn et al., Zeitschrift für anorganische und allgemeine Chemie 271, 153, 1953; COD 1542209). The relaxed volume is 3.5% larger. In the measured cell, the relaxed fractional coordinates put every atom within 0.16 Å of its measured place."], "notes_on_the_results": {"notes": ["Relaxed TlCuSe₂: space group I-42d, 8 atoms in the primitive cell, 25.67 Å³ per atom, 6.89 g/cm³", "Neighbours: Tl has 4 Se at 2.72 Å [TlSe₄ tetrahedron, angles 107 to 114°]. Cu has 4 Se at 2.41 Å [CuSe₄ tetrahedron, angles 104 to 112°]. Se has 2 Cu at 2.41 Å (120° apart) and 2 Tl at 2.72 Å.", "DFT ends in this structure both from the starting structure and from a learned potential's guess.", "Formation energy: −0.304 eV per atom, from hcp Tl (space group P6_3/mmc), fcc Cu (space group Fm-3m) and trigonal Se (space group P3_121).", "Magnetism: no moments. No lower state came from starting with parallel spins.", "Band gap (r²SCAN): none, or under 0.05 eV, as the valence and conduction bands touch or nearly do. The density of states at the Fermi level, averaged over about 0.1 eV, is 0.03 per eV per atom."]}, "run_times": {"this_calculation": ["VASP, r²SCAN single point, 5 runs (8 atoms): from 85 s (147 k-points, light settings) to 3.0 min (147 k-points, spin-polarised, light settings) on 4 vCPUs (AMD EPYC), summing to 10 min.", "The learned potential PET-OMat, finite-difference Hessian to precondition DFT's relaxation, 2 runs (8 atoms): 7 to 8 s each on 4 vCPUs (Intel Xeon).", "VASP, r²SCAN relaxation (8 atoms, 5×5×5 k-mesh, 3 steps): 2.2 min on 16 vCPUs (Intel Xeon).", "VASP, r²SCAN relaxation (8 atoms, 36 k-points, 5 steps): 7.3 min on 4 vCPUs (AMD EPYC).", "VASP, r²SCAN single point with band energies (8 atoms, 245 k-points, bands at 262 k-points): 5.8 min on 16 vCPUs (AMD EPYC).", "Together these used 3.3 vCPU-hours."]}}